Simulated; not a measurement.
{"formula": "LaNi2SbP", "space_group": "P4/nmm", "property": "orbital make-up of the electronic states", "method": {"name": "r²SCAN, with Löwdin's projections of the states", "program": "our DFT code", "known_error": "In our tests on 61 crystals, our DFT code and VASP agreed within 0.05 eV on a centre and 1 point on a share nine times in ten, but another choice of orbitals often changes a share by 10 to 60% of itself, and typically moves a centre by 0.1 eV, or by 0.3 for an early metal's d and 0.7 for a metal's p."}, "notes": ["Our DFT code projects the states on free atoms' orbitals, made orthogonal by Löwdin's method, and our own script averages over energy, so counts and shares are approximate.", "A shell's centre is the mean energy of the middle 80% of its filled states, over all its element's atoms, and its marks are the means around their 10% and 90% points. Its count includes its share of the bonds, so a formally empty shell has one too.", "Energies are from the Fermi level, and states are counted down to −12 eV, or −17 for La 5d, Sb 5s, Sb 5p and P 3p. A shell may have gaps between its marks, so its centre is a mean and needn't be a level. Weight in a distant band can pull a mark far out, and the centre too.", "Densities of states are of both spins, and are converged to about 5%, except beside narrow peaks and in dips. Those at the Fermi level are averaged over about 0.1 eV, so beside a steep edge they take in its tail.", "The rest of the states lies in shells that aren't named, such as most elements' outer s, or in no orbital, as between the atoms. Most metals' empty p shells aren't projected on, so their neighbours' counts and shares take in part of that weight.", "The d shell of La is wide enough to take in part of the neighbours' states, so its weight in the filled states and at the Fermi level can be too high.", "The f shell of La is empty in the free atom, so its count is mixed in from other states, and its weight in the filled states and at the Fermi level depends much on the projection.", "These states are calculated without spin–orbit coupling, which would split Sb 5p."], "values": {"filled_shells": {"La 5d": {"electrons_per_atom": 2.4, "centre_eV": -3.22, "lower_mark_eV": null, "upper_mark_eV": -0.6}, "La 4f": {"electrons_per_atom": 0.2, "centre_eV": -2.09, "lower_mark_eV": -5.8, "upper_mark_eV": -0.3}, "Ni 3d": {"electrons_per_atom": 8.9, "centre_eV": -2.1, "lower_mark_eV": -3.9, "upper_mark_eV": -0.9}, "Sb 5s": {"electrons_per_atom": 1.5, "centre_eV": -10.18, "lower_mark_eV": -10.9, "upper_mark_eV": -7.3}, "Sb 5p": {"electrons_per_atom": 3.6, "centre_eV": -3.68, "lower_mark_eV": -5.3, "upper_mark_eV": -1.2}, "P 3p": {"electrons_per_atom": 3.6, "centre_eV": -4.12, "lower_mark_eV": -6.5, "upper_mark_eV": -1.3}}, "states_at_the_fermi_level_per_eV_per_atom": 0.39, "mean_states_per_eV_per_atom_in_ranges_from_the_fermi_level": {"−1.5 to 0 eV": 0.8, "−0.3 to 0 eV": 0.49, "0 to 0.3 eV": 0.37, "0 to 1.5 eV": 0.37}, "shares_at_the_fermi_level_percent": {"Ni 3d": 49, "Sb 5p": 16, "La 5d": 14, "P 3p": 9, "La 4f": 4, "Sb 5s": 1, "the rest": 6}, "states_at_the_fermi_level_per_eV_per_atom_of_its_element": {"La 5d": 0.28, "La 4f": 0.083, "Ni 3d": 0.48, "Sb 5s": 0.019, "Sb 5p": 0.32, "P 3p": 0.18}}, "structure": {"origin_choice": 2, "cell": {"a": 4.309, "c": 9.664}, "sites": [["La", "2c", 0.25, 0.25, 0.2698], ["Ni", "2a", 0.75, 0.25, 0], ["Ni", "2c", 0.25, 0.25, 0.5904], ["Sb", "2c", 0.25, 0.25, 0.8642], ["P", "2b", 0.75, 0.25, 0.5]], "relaxed_in": "r²SCAN", "starting_structure": "a calculated one, made by putting other elements into a structure from the Materials Project or the Crystallography Open Database and relaxing it with the learned potential PET-OMat"}, "ground_state": {"method": "r²SCAN", "program": "our DFT code", "energy_above_hull_meV_per_atom": 53, "magnetic_order": "none"}, "notes_on_the_results": {"notes": ["Part of La 5d lies far down, among the s bands, which pull its lower mark down to −9.3 eV, so that isn't given as a value.", "Within 1.5 eV of the Fermi level the density of states, per eV and atom and averaged over about 0.1 eV, is highest (2.30) at the lower end of that range. Within 1.5 eV of the Fermi level it is lowest (0.28) at +0.95 eV."]}, "run_times": {"this_property": ["Our DFT code, r²SCAN single point with density of states (10 atoms, 256 k-points, 1,575-point k-mesh for the density of states): 19 s on 16 vCPUs (AMD EPYC)."]}}